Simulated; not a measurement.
{"material": "amorphous Nb₀.₉Al₀.₁O₂.₄ on GaN", "family": "amorphous insulators on GaN and silicon carbide", "design": {"channel": "GaN", "host": "Nb", "guest": "Al", "share": 0.1, "nitrogen": 0}, "what": "one cell of amorphous Nb₀.₉Al₀.₁O₂.₄", "formula": "Al3Nb27O72", "method": "Quenched from the melt with the learned potential PET-MAD, which also gave the vibrations, and relaxed with its cell in r²SCAN (our DFT code). The gap with vibrations is from one snapshot, so its difference from the gap at rest is noisy. A gap is at Γ. It passes over one filled level for every 20 anions, and up to as many empty ones that are spread over fewer than ten atoms. Our DFT code is version 0.2.0, and VASP is version 6.6.1, in our patched build r10. PET-MAD gives forces in two ways, as the gradient of its energy and by a quicker direct prediction, which needn't agree with it. This cell was quenched with the gradient, and the glasses in the method's own check against measurements with the direct forces. The optical permittivity is from r²SCAN in VASP.", "check_against_measurements": {"summary": "Barriers for holes were compared with 18 photoemission values from three groups, mostly of simple oxides on GaN. A change of insulator within one group's values was 0.63 eV off, against 1.03 eV for predicting no change, but among the metal oxides alone it was hardly better than predicting no change. Barriers for electrons failed the same check (1.6 eV off, no better than no change), and oxynitrides, the interface's own dipole and the other properties are unchecked.", "properties": {"barrier for holes": {"bar": "missed, with an error in a change of 0.63 eV, where 0.5 was allowed and predicting no change gives 1.03", "least_change_taken_as_resolved": "0.65 eV"}}, "failed": {"barrier for electrons": "an error in a change of 1.63 eV, against a bar of 0.50 and 1.60 for predicting no change"}}, "known_limit": "Against 12 measured cases on GaN and SiC, ten of this method's conduction edges were within about 0.8 eV, as often high as low. MgO's was about 3 eV too low, and that of an oxide of Al and Ti 1.5 eV too high. So a change in the barrier for electrons between insulators was no better than predicting none.", "caveats": ["By our own rule, a cell is partly crystallised if its cations' strongest Bragg peak is over half a perfect crystal's. Glassy ones have 0.15 to 0.4 of it, and some lie between.", "The hybrid's gaps of these glasses can miss those of real films by about 2 eV either way. Silica's is 9.9 eV against a measured 8.9 (Afanas'ev and Stesmans, 2000), and MgO's barriers on GaN are 2.3 eV for holes and 0.1 for electrons, against a measured 1.2 and 2.8 (Supardan and colleagues, 2019)."], "quench_ps": 13.8, "partly_crystallised": false, "density_g_cm3": 3.682, "optical_permittivity_zz": 3.993, "gap_ev": {"r2scan": 3.402, "hse06": 4.421, "dielectric_dependent_pbe0": 5.187, "dielectric_dependent_pbe0_with_vibrations": 4.713}, "cations": {"Al": {"anions_around": 4.0, "median_bond_angstrom": 1.755}, "Nb": {"anions_around": 5.37, "median_bond_angstrom": 1.942}}, "largest_force_left_ev_angstrom": 0.037, "structure_from_learned_potential": {"lattice_angstrom": [[11.912, 0.0, 0.0], [0.0, 11.912, 0.0], [0.0, 0.0, 11.912]], "sites_fractional": [["O", 0.6535, 0.9787, 0.2039], ["Nb", 0.1287, 0.3887, 0.355], ["Nb", 0.1621, 0.0814, 0.5257], ["Nb", 0.8461, 0.2942, 0.9742], ["O", 0.7929, 0.2797, 0.2896], ["O", 0.9289, 0.332, 0.0978], ["O", 0.2587, 0.6002, 0.9724], ["Nb", 0.6199, 0.9046, 0.5686], ["Nb", 0.9643, 0.7868, 0.768], ["O", 0.2722, 0.3654, 0.1032], ["O", 0.608, 0.5096, 0.6049], ["O", 0.6402, 0.1883, 0.8101], ["Nb", 0.7813, 0.9424, 0.2975], ["Nb", 0.1833, 0.8019, 0.4842], ["O", 0.8388, 0.8064, 0.3512], ["O", 0.7396, 0.7884, 0.557], ["O", 0.6274, 0.8659, 0.7339], ["O", 0.0319, 0.9972, 0.9673], ["Nb", 0.078, 0.5372, 0.6201], ["O", 0.1509, 0.4015, 0.6706], ["Nb", 0.1379, 0.8832, 0.0204], ["Al", 0.9411, 0.0267, 0.6472], ["O", 0.2095, 0.0706, 0.3797], ["O", 0.3036, 0.4183, 0.8403], ["O", 0.5008, 0.8298, 0.9466], ["O", 0.6949, 0.3062, 0.0079], ["O", 0.2705, 0.8939, 0.9475], ["O", 0.8554, 0.4374, 0.9022], ["O", 0.7187, 0.7171, 0.9237], ["Nb", 0.7005, 0.1789, 0.6569], ["O", 0.185, 0.9356, 0.1575], ["O", 0.697, 0.9704, 0.9616], ["Nb", 0.309, 0.9867, 0.271], ["O", 0.4486, 0.9891, 0.3295], ["O", 0.821, 0.0898, 0.6987], ["O", 0.6963, 0.9596, 0.4255], ["O", 0.2806, 0.355, 0.3382], ["Nb", 0.0668, 0.1466, 0.8677], ["O", 0.1981, 0.6742, 0.5648], ["O", 0.4406, 0.0486, 0.8945], ["O", 0.1177, 0.5003, 0.4678], ["O", 0.0033, 0.0892, 0.5251], ["Nb", 0.0932, 0.3301, 0.1106], ["O", 0.8862, 0.0596, 0.3167], ["O", 0.7216, 0.4079, 0.4438], ["O", 0.2686, 0.8482, 0.3557], ["Nb", 0.8553, 0.9754, 0.9947], ["O", 0.4144, 0.2387, 0.7734], ["O", 0.6753, 0.4495, 0.1877], ["Al", 0.406, 0.9361, 0.9832], ["O", 0.6065, 0.0601, 0.6113], ["O", 0.7662, 0.5786, 0.7205], ["Nb", 0.5287, 0.0802, 0.1989], ["O", 0.9507, 0.2459, 0.8484], ["O", 0.764, 0.3381, 0.6616], ["O", 0.006, 0.2983, 0.4224], ["O", 0.9403, 0.4686, 0.6159], ["O", 0.0907, 0.4636, 0.2281], ["O", 0.2394, 0.1956, 0.5939], ["Nb", 0.6368, 0.3481, 0.3039], ["O", 0.0375, 0.7958, 0.4433], ["O", 0.1108, 0.2065, 0.0179], ["O", 0.0501, 0.0512, 0.7426], ["O", 0.6548, 0.5137, 0.9463], ["O", 0.1103, 0.2523, 0.2393], ["Nb", 0.5125, 0.4021, 0.5477], ["Nb", 0.1006, 0.6049, 0.9293], ["Nb", 0.784, 0.576, 0.8691], ["O", 0.0962, 0.8138, 0.8266], ["O", 0.9283, 0.8812, 0.6332], ["O", 0.1969, 0.9356, 0.5759], ["Nb", 0.8776, 0.747, 0.5021], ["O", 0.4596, 0.532, 0.0451], ["O", 0.3675, 0.4026, 0.6079], ["Nb", 0.8817, 0.2035, 0.3899], ["O", 0.5908, 0.1941, 0.297], ["Nb", 0.6402, 0.845, 0.8851], ["O", 0.9769, 0.6814, 0.6374], ["O", 0.3619, 0.1531, 0.2227], ["Nb", 0.5832, 0.4243, 0.0556], ["O", 0.5135, 0.412, 0.3913], ["O", 0.1935, 0.2124, 0.8129], ["Nb", 0.277, 0.3162, 0.7127], ["O", 0.5427, 0.1426, 0.0603], ["O", 0.934, 0.654, 0.876], ["O", 0.7848, 0.1837, 0.5036], ["O", 0.4949, 0.3513, 0.1891], ["O", 0.4705, 0.3356, 0.9661], ["O", 0.0873, 0.7346, 0.0355], ["Nb", 0.3327, 0.4623, 0.9863], ["O", 0.1225, 0.5839, 0.7779], ["O", 0.4084, 0.9661, 0.1279], ["O", 0.5693, 0.2676, 0.5818], ["Nb", 0.7725, 0.4708, 0.5798], ["Nb", 0.5049, 0.1892, 0.8904], ["Al", 0.3568, 0.3008, 0.2214], ["O", 0.0826, 0.4664, 0.9909], ["O", 0.8676, 0.8782, 0.86], ["O", 0.8396, 0.6018, 0.481], ["O", 0.8604, 0.9131, 0.1321], ["O", 0.8531, 0.1302, 0.0038], ["O", 0.4917, 0.8517, 0.5311]]}, "structure_after_r2scan": {"lattice_angstrom": [[11.969, -0.336, 0.202], [-0.336, 11.994, 0.249], [0.202, 0.249, 11.772]], "sites_fractional": [["O", 0.6628, 0.9738, 0.1953], ["Nb", 0.1202, 0.3976, 0.3627], ["Nb", 0.1605, 0.0822, 0.5486], ["Nb", 0.8303, 0.2922, 0.9528], ["O", 0.8358, 0.2844, 0.2991], ["O", 0.8983, 0.3242, 0.087], ["O", 0.2486, 0.5965, 0.9788], ["Nb", 0.6224, 0.8937, 0.5608], ["Nb", 0.9712, 0.7819, 0.7733], ["O", 0.246, 0.3689, 0.0952], ["O", 0.6245, 0.4957, 0.597], ["O", 0.6373, 0.1751, 0.7996], ["Nb", 0.7972, 0.9402, 0.2907], ["Nb", 0.1912, 0.8129, 0.4934], ["O", 0.8546, 0.8146, 0.3549], ["O", 0.7463, 0.7901, 0.5602], ["O", 0.6086, 0.8584, 0.7316], ["O", 0.0335, 0.0035, 0.9661], ["Nb", 0.0953, 0.5423, 0.6256], ["O", 0.1723, 0.4175, 0.6665], ["Nb", 0.1281, 0.8905, 0.03], ["Al", 0.9389, 0.0256, 0.6542], ["O", 0.2095, 0.0741, 0.4013], ["O", 0.3176, 0.4311, 0.8311], ["O", 0.484, 0.8246, 0.9594], ["O", 0.6751, 0.2953, 0.9802], ["O", 0.2641, 0.9003, 0.9604], ["O", 0.8494, 0.4387, 0.8934], ["O", 0.7066, 0.7168, 0.9122], ["Nb", 0.7047, 0.1668, 0.6474], ["O", 0.1744, 0.9441, 0.1671], ["O", 0.6925, 0.9574, 0.9533], ["Nb", 0.2969, 0.0109, 0.2656], ["O", 0.4413, 0.0416, 0.327], ["O", 0.8178, 0.0801, 0.7032], ["O", 0.6995, 0.9521, 0.4138], ["O", 0.2636, 0.3525, 0.3346], ["Nb", 0.0572, 0.1592, 0.8699], ["O", 0.2054, 0.6779, 0.5707], ["O", 0.4406, 0.0477, 0.8983], ["O", 0.1207, 0.5142, 0.4612], ["O", 0.002, 0.0825, 0.5217], ["Nb", 0.0565, 0.3344, 0.1175], ["O", 0.9003, 0.058, 0.3108], ["O", 0.757, 0.4083, 0.444], ["O", 0.2757, 0.8656, 0.3645], ["Nb", 0.8492, 0.9715, 0.9839], ["O", 0.4169, 0.2423, 0.7735], ["O", 0.6827, 0.419, 0.1734], ["Al", 0.4018, 0.9353, 0.9942], ["O", 0.6115, 0.0485, 0.5997], ["O", 0.7694, 0.5748, 0.7201], ["Nb", 0.5479, 0.0693, 0.2016], ["O", 0.9499, 0.2578, 0.8344], ["O", 0.7717, 0.3281, 0.6637], ["O", 0.0203, 0.2995, 0.4607], ["O", 0.953, 0.4725, 0.6242], ["O", 0.0797, 0.4631, 0.2275], ["O", 0.2417, 0.2, 0.6069], ["Nb", 0.685, 0.3366, 0.3082], ["O", 0.0484, 0.8048, 0.4478], ["O", 0.0858, 0.2188, 0.0228], ["O", 0.0543, 0.0711, 0.7333], ["O", 0.6492, 0.5047, 0.9471], ["O", 0.0551, 0.254, 0.2551], ["Nb", 0.531, 0.3916, 0.5347], ["Nb", 0.0923, 0.6124, 0.9414], ["Nb", 0.7747, 0.5753, 0.8711], ["O", 0.1008, 0.8116, 0.8348], ["O", 0.9338, 0.8815, 0.639], ["O", 0.1986, 0.9362, 0.5938], ["Nb", 0.8884, 0.7537, 0.5105], ["O", 0.4582, 0.5243, 0.0376], ["O", 0.3832, 0.396, 0.5922], ["Nb", 0.9169, 0.1954, 0.3962], ["O", 0.6232, 0.1938, 0.2783], ["Nb", 0.6209, 0.8364, 0.8838], ["O", 0.9855, 0.6876, 0.6434], ["O", 0.2968, 0.1572, 0.204], ["Nb", 0.5637, 0.4028, 0.0579], ["O", 0.5512, 0.3967, 0.3768], ["O", 0.1903, 0.2279, 0.8233], ["Nb", 0.2934, 0.3194, 0.7131], ["O", 0.5406, 0.1409, 0.0614], ["O", 0.9257, 0.6578, 0.8888], ["O", 0.7992, 0.1765, 0.4983], ["O", 0.4637, 0.3454, 0.1782], ["O", 0.459, 0.3252, 0.9622], ["O", 0.081, 0.739, 0.0481], ["Nb", 0.3264, 0.4664, 0.9816], ["O", 0.1147, 0.5865, 0.7896], ["O", 0.4089, 0.9675, 0.1388], ["O", 0.5811, 0.2577, 0.5743], ["Nb", 0.792, 0.4653, 0.5853], ["Nb", 0.5105, 0.1876, 0.8932], ["Al", 0.3236, 0.3021, 0.2094], ["O", 0.0536, 0.4755, 0.0043], ["O", 0.8795, 0.8832, 0.8575], ["O", 0.8524, 0.6096, 0.4877], ["O", 0.8607, 0.907, 0.1255], ["O", 0.8513, 0.1256, 0.9815], ["O", 0.4984, 0.8337, 0.5187]]}, "run_times": ["r²SCAN and HSE06 on the channel's crystal in our DFT code (4 atoms): 11 s on 16 vCPUs (Intel Xeon).", "melt and quench of the insulator on the channel with PET-MAD, 10 runs (279 atoms): 1,308 to 8,307 s each on 16 vCPUs (AMD EPYC).", "r²SCAN relaxation of the stack in our DFT code, 10 runs (369 atoms): 418 to 796 s each on 16 vCPUs (AMD EPYC, Intel Xeon).", "melt, quench and vibrations of the glass with PET-MAD, on its energy's gradient, 6 runs (102 atoms): 2,949 to 3,103 s each on 4 vCPUs (AMD EPYC).", "r²SCAN relaxation of the glass in our DFT code, 6 runs (102 atoms): 189 to 676 s each on 16 vCPUs (AMD EPYC, Intel Xeon).", "levels of the glass in our DFT code, once with HSE06 and twice with dielectric-dependent PBE0, 6 runs (102 atoms): 336 to 571 s each on 16 vCPUs (AMD EPYC, Intel Xeon)."]}